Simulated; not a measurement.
{"formula": "CsKSrI4", "space_group": "I4mm", "property": "effective masses", "method": {"name": "r²SCAN+rVV10 without spin–orbit coupling or phonons, as the bare bands' conductivity masses, averaged over each edge's carriers at 300 K", "program": "The DFT code and BoltzTraP2 26.3.1", "known_error": "In our tests against HSE06 with spin–orbit coupling, r²SCAN's mean masses were 8% off for the electrons of 12 semiconductors and 13% off for the holes of nine, which were mostly too light."}, "notes": ["A carrier's mass is the harmonic mean over directions.", "The distance to the next band is the least at one k-point, among the states within 0.1 eV of the edge.", "Spin–orbit coupling on its heavy atoms can change the masses markedly.", "Coordinates of k are in the reciprocal axes of the conventional cell.", "The remaining notes are on the crystal's structure and ground state.", "The gap of a halide in r²SCAN+rVV10 is typically 25 to 35% too narrow, by our tests.", "With spin–orbit coupling a gap in r²SCAN+rVV10 is usually too narrow, so it needn't be nearer the real one than the gap without."], "structure": {"cell": {"a": 6.287, "c": 18.553}, "sites": [["Cs", "2a", 0, 0, 0], ["K", "2a", 0, 0, 0.2712], ["Sr", "2a", 0, 0, 0.6316], ["I", "2a", 0, 0, 0.4581], ["I", "2a", 0, 0, 0.8043], ["I", "4b", 0, 0.5, 0.1407]], "relaxed_in": "r²SCAN+rVV10", "starting_structure": "a calculated one from the Alexandria database"}, "values": {"electron_mass_mₑ": 0.41, "electron_masses_by_direction_mₑ": {"in the ab plane": 0.38, "along c": 0.46}, "electron_density_of_states_mass_mₑ": 0.41, "effective_density_of_conduction_states_at_300_K_per_cm3": 6.5e+18, "conduction_bottom_at": "Γ", "distance_to_the_next_conduction_band_eV": 0.01, "hole_mass_mₑ": 2.8, "hole_masses_by_direction_mₑ": {"in the ab plane": 3.5, "along c": 2.0}, "hole_density_of_states_mass_mₑ": 3.9, "effective_density_of_valence_states_at_300_K_per_cm3": 2e+20, "valence_top_at": "zone-boundary point k = (0.5, 0.5, 0)", "distance_to_the_next_valence_band_eV": 0.0}, "ground_state": {"method": "r²SCAN+rVV10", "program": "dft", "energy_above_hull_meV_per_atom": 100, "magnetic_order": "none"}, "run_times": {"this_property": ["r²SCAN+rVV10 single point with band energies (7 atoms, 32 k-points, bands at 20 k-points): 10 s on 4 vCPUs (Intel Xeon).", "r²SCAN+rVV10 single point with band energies, 5 runs (7 atoms, 32 k-points): from 6 s (bands at 60 k-points) to 45 s (bands at 320 k-points) on 16 vCPUs, summing to 2.0 min.", "BoltzTraP2, band interpolation and Boltzmann transport (7 atoms, 6 bands, 329 irreducible k-points): 10 s on 4 vCPUs (AMD EPYC).", "Together these used 33 vCPU-minutes."]}}